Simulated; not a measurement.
{"formula": "Ge2I3Br", "space_group": "C2/m", "property": "relaxed structure and formation energy", "method": {"name": "r²SCAN+rVV10", "program": "our DFT code", "known_error": "On layered crystals in our tests, it missed measured formation enthalpies by 0.08 eV per atom and volumes by 1.9% on average. Its competing phases and elements may have used any of our builds. Put on one zero, their energies agreed within 0.13 meV per atom in nine of ten, but about one magnetic run in fifty ended in another state."}, "notes": ["The values with spin–orbit coupling rest on a further run, with no atom moved. All the others leave it out. In our tests on six compounds, our DFT code and VASP differed by 0.01 eV per atom on average in the coupling's effect on the formation energy.", "The hull is built from a list of measured and predicted phases of these elements, in the same method. Most of those were relaxed by a learned potential and then loosely by DFT, which in a few left the potential's cell as it was.", "A label such as Ge1 counts that element's sites, in the structure's order.", "Our list of phases has no other structure of this formula, so none was compared.", "The gap of a halide in r²SCAN+rVV10 is typically 25 to 35% too narrow, by our tests.", "With spin–orbit coupling a gap in r²SCAN+rVV10 is usually too narrow, so it needn't be nearer the real one than the gap without."], "values": {"formation_energy_eV_per_atom": -0.361, "energy_above_hull_meV_per_atom": 11, "cohesive_energy_eV_per_atom": 2.69, "band_gap_eV": 2.1, "gap_is_direct": false, "least_direct_gap_eV": 2.16, "density_g_per_cm3": 4.87, "volume_Å3_per_atom": 34.43, "magnetic_order": "none", "formation_energy_with_spin_orbit_eV_per_atom": -0.35, "band_gap_with_spin_orbit_eV": 2.0, "least_direct_gap_with_spin_orbit_eV": 2.03, "dimensions_of_bonding": 2, "is_polar": false, "nearest_neighbours_Å": {"Ge–Br": 2.78, "Ge–I": 2.93}, "neighbours": {"Ge1": "2 Br at 2.87 Å and 4 I (1 at 2.93, 2 at 2.97 and 1 at 3.06 Å) [GeBr₂I₄ octahedron]", "Ge2": "1 Br at 2.78 Å and 5 I (2 at 2.97, 2 at 3.01 and 1 at 3.06 Å) [GeBrI₅ octahedron]", "I1": "3 Ge (1 at 2.93 and 2 at 3.01 Å)", "I2": "3 Ge (2 at 2.97 and 1 at 3.06 Å)", "I3": "3 Ge (2 at 2.97 and 1 at 3.06 Å)", "Br": "3 Ge (1 at 2.78 and 2 at 2.87 Å)"}, "lowest_mixture_of_other_formulas": [{"formula": "GeI2", "space_group": "P-3m1", "share_of_atoms": 0.75, "formation_energy_eV_per_atom": -0.309}, {"formula": "GeBr2", "space_group": "P2_1/c", "share_of_atoms": 0.25, "formation_energy_eV_per_atom": -0.563, "structure_is_from": "the Materials Project"}], "energy_above_that_mixture_meV_per_atom": 11}, "structure": {"cell": {"a": 18.132, "b": 4.174, "c": 14.415, "beta": 130.77}, "sites": [["Ge", "4i", 0.2481, 0, 0.1277], ["Ge", "4i", 0.2467, 0, 0.6228], ["I", "4i", 0.121, 0, 0.1864], ["I", "4i", 0.3812, 0, 0.5641], ["I", "4i", 0.3767, 0, 0.0601], ["Br", "4i", 0.1374, 0, 0.6951]], "relaxed_in": "r²SCAN+rVV10", "before_relaxation": {"source": "a calculated one from the Alexandria database", "space_group": "C2/m", "cell": {"a": 19.281, "b": 4.239, "c": 14.641, "beta": 127.21}, "sites": [["Ge", "4i", 0.2427, 0, 0.1217], ["Ge", "4i", 0.2538, 0, 0.6293], ["I", "4i", 0.127, 0, 0.1946], ["I", "4i", 0.3639, 0, 0.5431], ["I", "4i", 0.3669, 0, 0.0552], ["Br", "4i", 0.1572, 0, 0.7156]]}}, "notes_on_the_results": {"notes": ["DFT reaches this structure both by itself and after a learned potential has taken the relaxation's first steps. No distortion of lower symmetry was looked for, except any that an order of spins or orbitals brings, so the crystal may be unstable against one.", "Through its 4 I and 2 Br, Ge1 shares edges with 6 Ge. Through its 5 I and 1 Br, Ge2 shares edges with 6 Ge.", "The strongest bonds, judged by their lengths, form layers, and the shortest contact between those is I–I at 4.09 Å.", "The formation energy is relative to diamond Ge, solid I₂ and solid Br₂.", "No moments survive from a start with parallel spins.", "The band gap is indirect, from a point near k = (0.88, 0.11, −0.91) to the zone-boundary point k = (1, 0, −1). At their nearest, the two edges' k-points lie 0.18 Å⁻¹ apart. The least direct gap lies at the zone-boundary point k = (1, 0, −1). Here k is in the reciprocal axes of the conventional cell."]}, "run_times": {"relaxation_and_ground_state": ["The learned potential PET-MAD, first guess at the structure, which DFT may not use (12 atoms): 11 s on 4 vCPUs (Intel Xeon).", "Our DFT code, r²SCAN+rVV10 single point, 3 runs (12 atoms, 24 k-points): from 12 s to 29 s (spin-polarised) on 4 vCPUs (Intel Xeon), summing to 60 s.", "Our DFT code, r²SCAN+rVV10 relaxation, 3 runs (12 atoms): from 8 s (24 k-points, 5 steps) to 15 s (24 k-points, 8 steps) on 16 vCPUs (Intel Xeon), summing to 34 s.", "Our DFT code, r²SCAN+rVV10 relaxation (12 atoms, 12 k-points, 8 steps): 33 s on 4 vCPUs (Intel Xeon).", "Our DFT code, r²SCAN+rVV10 single point with band energies, 2 runs (12 atoms, 24 k-points): 13 s (bands at 64 k-points) and 14 s (bands at 28 k-points) on 16 vCPUs (Intel Xeon).", "Our DFT code, r²SCAN+rVV10 single point with band energies (12 atoms, 24 k-points, bands at 15 k-points): 22 s on 4 vCPUs (Intel Xeon).", "Our DFT code, r²SCAN+rVV10+SOC single point with band energies, 2 runs (12 atoms, 24 k-points): 13 s (bands at 10 k-points) and 32 s (with a search for the band edges over many further k-points) on 16 vCPUs (Intel Xeon).", "Together these used 37 vCPU-minutes."]}}